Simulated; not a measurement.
{"film": "amorphous SiOₓ with x = 1.75", "guest": "Mg", "charge": "0", "method": "Plane-wave PAW DFT in our DFT code, at Γ, in fixed periodic cells with one added atom of the guest. Many starts were proposed by a learned potential, and r²SCAN found every structure here, with a cutoff of 330 eV, coarse grids and a held total spin. Energies are single points at those structures, with a free spin and the program's search for lower electronic states, in r²SCAN, r²SCAN+rVV10 and PBEsol at 570 eV, and in HSE06 and DD-PBE0 at 510 eV. (The cutoffs are smooth, and the program's warnings quote their upper ends, 10% higher.) Another method may prefer another site, spin or path than r²SCAN's. DD-PBE0 is PBE0 with 1/ε∞ of exact exchange, here 0.43. A full shell with a wide gap was tested for a magnetic state only in r²SCAN. There is no spin–orbit coupling, and no thermal or zero-point term. A cell's highest filled and lowest empty Kohn–Sham levels are given where they lie at the guest, shifted for its images, which can put them outside the gap.", "cells": "The film is modelled by 5 periodic cells, with no surface, which were chosen from 12 for a low energy and a wide gap. Each was built from chosen groups, with no dangling bond, by Wooten, Winer and Weaire's bond switching on our own rough springs, at a chosen 2.2 g/cm³, so its chemistry is assumed, and a deposited film has more defects. The learned potential PET-MAD-S 1.6 then relaxed each, with or without a brief anneal, and kept whichever of 30 or more local disturbances lowered it, and r²SCAN+rVV10 relaxed it to zero stress. This record uses 2 of them.", "check_against_measurements": "This film and charge haven't been checked. In the method's main check, which it missed, singly charged ions' barriers in SiO₂ and As₂Se₃ were about a quarter too low. Six looser comparisons were from 56% too low to 31% too high, and four disputed or doubtful measurements were missed by factors of 2 to 9.", "known_errors": "Cells' barriers scatter by a median 21% of their mean. A missed chain leaves a barrier too high, and a missed site too low. Searched twice as hard from another seed, 11 barriers under 2.8 eV moved by a mean of 7% (37% at worst). Higher ones are usually too high: 11 moved by a mean of 12% (39% at worst), mostly downwards. The RPA, at r²SCAN's structures, differed from 113 full shells' barriers by a mean of 4%, and VASP's r²SCAN from 14 barriers by 1%. In cells four times as large, 9 barriers at charge +1 moved by a mean of 1.4%, and 3 other saddles weren't found again. Real films have rarer and deeper traps, and other defects, than a few small cells do.", "film_alone": {"atoms_in_a_cell": {"Si": 40, "O": 70}, "density_g_per_cm3": 2.28, "r²SCAN_permittivity_at_Γ_as_a_median_of_three_cells": {"static": 4.16, "optical": 2.35}, "gap_at_Γ_eV": {"r²SCAN": 4.88, "r²SCAN+rVV10": 4.83, "PBEsol": 4.38, "HSE06": 5.78, "DD-PBE0": 8.06}}, "definitions": "A cell's barrier is the highest top on the lowest chain of hops found that takes the guest from its lowest site to a site at least 10 Å away, and counts from the lowest site. The search, in r²SCAN, pulled the guest from the low sites in many directions, ran elastic bands between some of them, converged the saddles that mattered, and relaxed to both sides of each. The other methods were run only at the first site and r²SCAN's one or two highest tops, so they can miss their own highest. It's that atom's own barrier, with no field and no other defect. The charge is the whole cell's, and the barrier has no correction for its images. The film's strain energy is that of its atoms as they stand, with the guest taken away, over the untouched film. Its lasting change compares the last site with the first, each emptied and relaxed. Two of the film's atoms count as bonded up to 0.33 Å over their covalent radii's sum, unless both are Si, Ge, B or P and they share two or more N, O or C neighbours. A bond is listed as broken or made only if their distance also changes by over 0.5 Å, and a metal's contacts with metals, Si or Ge aren't listed.", "this_charge's_mean_energy_over_the_stablest_at_mid-gap_eV": {"r²SCAN": 0.0, "HSE06": 0.0}, "mean_barrier_eV": {"r²SCAN": 2.76, "r²SCAN+rVV10": 2.72, "PBEsol": 2.28, "HSE06": 2.7, "DD-PBE0": 2.78}, "methods_spread_percent_of_r²SCAN's": 18, "methods_agree_on_the_cells'_order": true, "rates": {"about": "log₁₀ of the rate a second of such a move, from each method's mean barrier, with an assumed prefactor of 10¹³ a second, no field, and the film and the charge unchanged. An error of 0.2 eV is 1.5 powers of ten at 400 °C.", "100 °C": {"r²SCAN": -24.3, "r²SCAN+rVV10": -23.7, "PBEsol": -17.8, "HSE06": -23.5, "DD-PBE0": -24.5, "r²SCAN's_slowest_and_fastest_cells": [-26.2, -22.3]}, "400 °C": {"r²SCAN": -7.7, "r²SCAN+rVV10": -7.4, "PBEsol": -4.1, "HSE06": -7.2, "DD-PBE0": -7.8, "r²SCAN's_slowest_and_fastest_cells": [-8.8, -6.6]}}, "by_cell": {"cell 1": {"search": "13 paths that a learned potential proposed, 278 pulls (17 of them drawing together atoms of the film that had lost a bond) and 25 bands met 148 sites and 29 converged saddles, in 13,192 force calls, of which the last 7,329 gained little or nothing.", "barrier_eV": {"r²SCAN": 2.91, "r²SCAN+rVV10": 2.84, "PBEsol": 2.45, "HSE06": 2.81, "DD-PBE0": 2.82}, "r²SCAN": {"lowest_site": {"film's_bonds_changed": {"broken": {"Si–O": 1}}, "neighbours_Å": "O 1.85, O 2.02, O 2.15, O 2.21, O 2.43", "cell's_moment_μB": 0, "highest_filled_level": {"over_the_film's_valence_edge_eV": 0.9, "share_on_the_guest": 0.01}, "film's_strain_energy_eV": 8.03, "atoms_within_3.6_Å_of_the_guest_xyz": "O -1.27 0.52 1.24; O 2.00 0.18 0.22; O 0.65 -1.61 1.27; O 0.99 -1.64 -1.10; O -0.03 2.39 -0.47; Si 2.10 -1.62 0.30; O -2.43 1.51 -1.12; Si -1.38 0.39 2.81; O -2.55 -1.73 -0.73; Si 3.10 1.24 -0.37; Si -1.54 2.85 -0.96; Si 0.26 -2.98 -1.69; Si 0.05 -2.19 2.67; Si 1.12 3.31 0.31"}, "highest_top": {"distance_from_the_lowest_site_Å": 9.1, "film's_bonds_changed_since_then": {"made": {"Si–O": 1}}, "neighbours_Å": "O 2.24, O 2.31, O 2.34", "cell's_moment_μB": 0, "highest_filled_level": {"over_the_film's_valence_edge_eV": 3.76, "share_on_the_guest": 0.44}, "film's_strain_energy_eV": 1.01, "atoms_within_3.6_Å_of_the_guest_xyz": "O 0.01 -0.57 -2.17; O -2.23 -0.59 0.10; O -1.11 0.84 1.88; Si 1.35 0.34 -2.55; O 0.05 -2.77 1.01; Si 0.19 0.66 2.87; Si -2.52 0.04 1.62; O 2.65 0.10 -1.62; O 0.90 1.87 -2.36; Si 1.10 -2.16 2.10; O 0.74 -0.85 3.02; O 1.31 1.76 2.51; Si -1.41 -0.67 -3.02; Si -2.65 -2.04 -0.60"}, "hops": [{"top_eV": 2.76, "neighbours_at_the_top_Å": "O 2.08, O 2.15, O 2.17, O 2.29", "next_site_eV": 1.44, "neighbours_there_Å": "O 2.49", "guest_moves_Å": 6.7, "film's_largest_move_Å": 1.6, "lesser_sites_passed": 3}, {"top_eV": 2.79, "neighbours_at_the_top_Å": "O 2.14, O 2.23, Si 2.73", "next_site_eV": 1.46, "neighbours_there_Å": "O 1.88, O 2.08, O 2.27, Si 2.53", "guest_moves_Å": 3.6, "film's_largest_move_Å": 1.3, "lesser_sites_passed": 1}, {"top_eV": 2.91, "neighbours_at_the_top_Å": "O 2.24, O 2.31, O 2.34", "next_site_eV": 1.95, "neighbours_there_Å": "O 2.18", "guest_moves_Å": 3.6, "film's_largest_move_Å": 1.3}], "film's_bonds_changed_at_the_end": {"made": {"Si–O": 1}}, "lasting_change_in_the_film_eV": 0.0}}, "cell 2": {"search": "4 paths that a learned potential proposed, 151 pulls (11 of them drawing together atoms of the film that had lost a bond) and 18 bands met 102 sites and 16 converged saddles, in 7,782 force calls, of which the last 3,710 gained little or nothing.", "barrier_eV": {"r²SCAN+rVV10": 2.6, "PBEsol": 2.11, "HSE06": 2.59, "DD-PBE0": 2.73}, "r²SCAN": {"lowest_site": {"film's_bonds_changed": {"broken": {"Si–O": 1}}, "neighbours_Å": "O 1.82, O 1.97, O 2.08, O 2.18", "cell's_moment_μB": 0, "highest_filled_level": {"over_the_film's_valence_edge_eV": 1.04, "share_on_the_guest": 0.01}, "film's_strain_energy_eV": 8.25, "atoms_within_3.6_Å_of_the_guest_xyz": "O 1.70 0.65 -0.13; O -1.69 0.80 0.61; O -0.54 -1.25 1.57; O -0.27 0.16 -2.15; Si -1.49 0.14 2.32; O -0.07 1.08 2.54; Si -0.49 -1.40 -2.68; O 0.75 -2.26 -2.08; Si 2.55 1.87 0.36; Si 0.36 -2.45 2.25; Si -2.80 1.83 0.02; Si 0.39 1.38 -3.12; O -1.89 -1.94 -2.11; O -2.54 1.95 -1.59"}, "highest_top": {"distance_from_the_lowest_site_Å": 2.9, "film's_bonds_changed_since_then": {"made": {"Si–O": 1}}, "neighbours_Å": "O 2.13, O 2.18, O 2.40, O 2.60, O 2.63, Si 2.70, Si 2.84", "cell's_moment_μB": 0, "highest_filled_level": {"over_the_film's_valence_edge_eV": 2.54, "share_on_the_guest": 0.23}, "film's_strain_energy_eV": 4.86, "atoms_within_3.6_Å_of_the_guest_xyz": "O 0.34 0.02 -2.10; O 1.83 0.31 1.15; O -0.85 1.92 -1.15; O -2.23 -0.84 -1.04; O 1.29 -2.18 0.70; Si -2.38 -1.07 0.67; Si -0.27 -2.34 1.58; Si 2.55 -1.21 0.95; O -2.59 0.41 1.44; Si -0.64 1.29 -2.64; Si 0.51 -1.49 -2.75; O -0.13 -2.64 -1.80; Si 1.92 1.35 2.44; O -1.94 -2.47 1.44; O 0.20 -1.69 3.01; Si -1.04 3.32 -0.30"}, "hops": [{"top_eV": 1.66, "neighbours_at_the_top_Å": "O 1.85, O 1.91, O 2.13, O 2.16", "next_site_eV": 0.52, "neighbours_there_Å": "O 1.83, O 2.17, O 2.17, Si 2.53", "guest_moves_Å": 1.3, "film's_largest_move_Å": 1.4, "lesser_sites_passed": 1}, {"neighbours_at_the_top_Å": "O 2.13, O 2.18, O 2.40, O 2.60, O 2.63, Si 2.70, Si 2.84", "next_site_eV": 2.28, "neighbours_there_Å": "O 2.19, O 2.21, Si 2.67", "guest_moves_Å": 3.9, "film's_largest_move_Å": 1.5}, {"top_eV": 2.47, "neighbours_at_the_top_Å": "O 2.21, O 2.26", "next_site_eV": 1.12, "neighbours_there_Å": "none (the nearest is O at 3.04)", "guest_moves_Å": 3.2, "film's_largest_move_Å": 0.4}, {"top_eV": 1.87, "neighbours_at_the_top_Å": "O 2.12, O 2.20, O 2.58, Si 2.74", "next_site_eV": 0.67, "neighbours_there_Å": "none (the nearest is O at 3.82)", "guest_moves_Å": 7.8, "film's_largest_move_Å": 0.2, "lesser_sites_passed": 2}], "film's_bonds_changed_at_the_end": {"made": {"Si–O": 1}}, "lasting_change_in_the_film_eV": 0.0}}}, "doubts": ["Some of these results are doubtful; see the notes after them."], "notes_on_the_results": {"doubts": ["In cell 1 the single points put the barrier far from the search's own, so an electronic state probably differs."]}, "run_times": ["further relaxations at one charge, in r²SCAN at the searches' cutoff, in our DFT code, 2 runs (111 atoms): 1,071 to 1,522 s each on 8 vCPUs (AMD EPYC 9755, Intel Xeon).", "a stretch of the search for hops, in r²SCAN at the searches' cutoff, in our DFT code, 6 runs (111 atoms): 3,323 to 7,475 s each on 16 vCPUs (AMD EPYC 9755, Intel Xeon).", "searches for saddles and their ends with a learned potential, and not DFT, 4 runs (111 atoms): 296 to 654 s each on one shared H100.", "saddles from proposed paths, in r²SCAN at the searches' cutoff, in our DFT code, 2 runs (111 atoms): 2,132 to 8,580 s each on 8 vCPUs (Intel Xeon).", "bands that could complete a lower chain, in r²SCAN at the searches' cutoff, in our DFT code, 2 runs (111 atoms): 37 to 88 s each on one H100.", "single points in r²SCAN, with the search for lower states, in our DFT code, 5 runs (110 to 111 atoms): 335 to 2,470 s each on 8 vCPUs (AMD EPYC 9755, Intel Xeon).", "single points in r²SCAN, then r²SCAN+rVV10, then PBEsol, with the search for lower states, in our DFT code, 6 runs (111 atoms): 123 to 523 s each on 8 vCPUs (AMD EPYC, AMD EPYC 9755, Intel Xeon).", "single points in HSE06, then DD-PBE0, with the search for lower states, in our DFT code, 6 runs (111 atoms): 14 to 47 s each on one H100.", "relaxations of the film with the guest taken out, in r²SCAN at the searches' cutoff, in our DFT code, 2 runs (110 atoms): 207 to 209 s each on 4 vCPUs (AMD EPYC 9755)."]}